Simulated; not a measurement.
{"formula": "Cs3NiCl5", "space_group": "P-1", "property": "band gap", "method": {"name": "HSE06, without phonons or spin–orbit coupling", "program": "dft", "known_error": "In our tests on 44 magnetic insulators of 3d metals, HSE06 missed the measured gap, mostly an edge of absorption, by 0.7 eV on average, and was usually too wide."}, "notes": ["Excitations within a partly filled d shell can absorb light far below this gap.", "Coordinates of k are in the reciprocal axes of the conventional cell.", "The remaining notes are on the crystal's structure and ground state.", "r²SCAN+U+rVV10 can choose the wrong magnetic order, or give one to a crystal that really has none."], "caution": "The crystal's structure or ground state is in some doubt; see the notes after the results.", "values": {"band_gap_eV": 3.83, "gap_type": "direct", "valence_top_at": "Γ", "conduction_bottom_at": "Γ", "least_direct_gap_eV": 3.83, "sizes_of_the_largest_moments_within_atomic_spheres_μB": {"Ni": 1.69}}, "structure": {"cell": {"a": 9.071, "b": 9.077, "c": 9.595, "alpha": 62.69, "beta": 61.83, "gamma": 89.97}, "sites": [["Cs", "2i", 0.1542, 0.6522, 0.017], ["Cs", "2i", 0.2446, 0.2502, 0.5], ["Cs", "2i", 0.3294, 0.1531, 0.0155], ["Ni", "2i", 0.276, 0.7513, 0.4997], ["Cl", "1a", 0, 0, 0], ["Cl", "1e", 0.5, 0.5, 0], ["Cl", "2i", 0.0347, 0.8028, 0.6763], ["Cl", "2i", 0.2106, 0.6974, 0.3246], ["Cl", "2i", 0.2982, 0.5039, 0.6948], ["Cl", "2i", 0.4943, 0.9977, 0.3042]], "relaxed_in": "r²SCAN+U+rVV10 (U = 2.4 eV on Ni)", "starting_structure": "a measured one from the Crystallography Open Database"}, "ground_state": {"method": "r²SCAN+U+rVV10", "program": "dft", "energy_above_hull_meV_per_atom": 49, "band_gap_eV": 2.78, "magnetic_order": "antiferromagnetic", "kind_of_order_is_decided_in_this_method": false}, "notes_on_the_results": {"notes": ["The conduction bands are as low at the zone-boundary point k = (0, 0.5, 0), to within 0.01 eV.", "The remaining notes are on the crystal's structure and ground state.", "The crystal's structure is within 0.1 Å of space group C2/c.", "The crystal's relaxation began in space group I4/mcm with 18 atoms in the primitive cell, and didn't keep that symmetry.", "The magnetic order is undecided, since the lowest states are too close to rank with confidence.", "The gap depends on the order: in r²SCAN+U+rVV10 and on the same k-points, another state, with a net moment of 2.0 μB per formula unit, has a gap that is 0.07 eV narrower."]}, "run_times": {"this_property": ["HSE06 single point with band energies (18 atoms, 3×3×3 k-mesh, bands at 7 k-points, spin-polarised): 2.0 min on 32 vCPUs (AMD EPYC)."]}}